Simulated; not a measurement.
{"formula": "YF3", "space_group": "P6_3cm", "property": "infrared spectrum", "method": {"name": "r²SCAN, from the harmonic vibrations at Γ and the Born charges", "program": "dft", "known_error": "In our tests of r²SCAN on 200 measured infrared and Raman lines of 41 crystals, half of the frequencies were within 1.6% and nine in ten within 7%, soft ones worst, but no intensity was compared with a measurement."}, "notes": ["By symmetry, the optical modes are 12E2, seen in Raman spectra alone; 7A1 + 11E1, seen in both Raman and infrared spectra; and 4A2 + 4B1 + 8B2, seen in neither.", "Only a few kinds of bond are examined in naming a mode's motion, so it may also stretch others.", "The lines are at their harmonic, transverse frequencies, and a negative one is imaginary. Stability away from Γ wasn't calculated. Intensities are areas, averaged over directions and for a mole of the formula as it's written. A relative one has the largest as 100, and is null where symmetry forbids the line. Brackets give the direction of the field that is absorbed. Only the main shares of the kinetic energy are given.", "The remaining notes are on the crystal's structure and ground state.", "The gap of a halide in r²SCAN is typically 25 to 35% too narrow, by our tests."], "caution": "Some of these results are doubtful; see the notes after them.", "structure": {"cell": {"a": 6.763, "c": 6.949}, "sites": [["Y", "6c", 0.3245, 0, 0], ["F", "2a", 0, 0, 0.0734], ["F", "4b", "1/3", "2/3", 0.4561], ["F", "6c", 0.2716, 0, 0.3311], ["F", "6c", 0.3852, 0, 0.6737]], "relaxed_in": "r²SCAN", "starting_structure": "a guess, made by putting other elements into another crystal's structure, and relaxing or resizing it with learned potentials"}, "values": {"infrared_active_lines": 18, "strongest_line_cm-1": null, "as_calculated_for_the_unstable_structure": {"strongest_line_cm-1": 203, "its_intensity_km_per_mol": 292, "total_intensity_km_per_mol": 1298, "highest_polar_longitudinal_frequency_cm-1": 505, "lines": [{"frequency_cm-1": -49, "symmetry": "B1", "relative_intensity": null, "raman_active": false, "kinetic_energy": "F 77%, Y 23%"}, {"frequency_cm-1": -49, "symmetry": "A2", "relative_intensity": null, "raman_active": false, "kinetic_energy": "F 87%"}, {"frequency_cm-1": 69, "symmetry": "B2", "relative_intensity": null, "raman_active": false, "kinetic_energy": "F 87%"}, {"frequency_cm-1": 92, "symmetry": "E2", "relative_intensity": null, "raman_active": true, "kinetic_energy": "Y 81%, F 19%"}, {"frequency_cm-1": 127, "symmetry": "E1 (⊥ c)", "relative_intensity": 43, "raman_active": true, "kinetic_energy": "Y 56%, F 44%"}, {"frequency_cm-1": 130, "symmetry": "E2", "relative_intensity": null, "raman_active": true, "kinetic_energy": "Y 66%, F 34%"}, {"frequency_cm-1": 152, "symmetry": "E1 (⊥ c)", "relative_intensity": 31, "raman_active": true, "kinetic_energy": "F 62%, Y 38%"}, {"frequency_cm-1": 169, "symmetry": "E2", "relative_intensity": null, "raman_active": true, "kinetic_energy": "F 57%, Y 43%"}, {"frequency_cm-1": 179, "symmetry": "A1 (∥ c)", "relative_intensity": 0, "raman_active": true, "kinetic_energy": "F 79%, Y 21%"}, {"frequency_cm-1": 186, "symmetry": "E1 (⊥ c)", "relative_intensity": 65, "raman_active": true, "kinetic_energy": "F 54%, Y 46%"}, {"frequency_cm-1": 193, "symmetry": "B2", "relative_intensity": null, "raman_active": false, "kinetic_energy": "F 74%, Y 26%"}, {"frequency_cm-1": 198, "symmetry": "E2", "relative_intensity": null, "raman_active": true, "kinetic_energy": "F 62%, Y 38%"}, {"frequency_cm-1": 203, "symmetry": "A1 (∥ c)", "relative_intensity": 100, "raman_active": true, "kinetic_energy": "F 65%, Y 35%"}, {"frequency_cm-1": 205, "symmetry": "E1 (⊥ c)", "relative_intensity": 16, "raman_active": true, "kinetic_energy": "Y 65%, F 35%"}, {"frequency_cm-1": 205, "symmetry": "A2", "relative_intensity": null, "raman_active": false, "kinetic_energy": "Y 85%"}, {"frequency_cm-1": 222, "symmetry": "E2", "relative_intensity": null, "raman_active": true, "kinetic_energy": "F 68%, Y 32%"}, {"frequency_cm-1": 224, "symmetry": "B2", "relative_intensity": null, "raman_active": false, "kinetic_energy": "Y 76%, F 24%"}, {"frequency_cm-1": 231, "symmetry": "B1", "relative_intensity": null, "raman_active": false, "kinetic_energy": "Y 63%, F 37%"}, {"frequency_cm-1": 238, "symmetry": "A1 (∥ c)", "relative_intensity": 8, "raman_active": true, "kinetic_energy": "Y 52%, F 48%"}, {"frequency_cm-1": 249, "symmetry": "A2", "relative_intensity": null, "raman_active": false, "kinetic_energy": "F 99%"}, {"frequency_cm-1": 252, "symmetry": "E2", "relative_intensity": null, "raman_active": true, "kinetic_energy": "F 95%", "motion": "stretches Y–F"}, {"frequency_cm-1": 254, "symmetry": "B2", "relative_intensity": null, "raman_active": false, "kinetic_energy": "F 65%, Y 35%"}, {"frequency_cm-1": 260, "symmetry": "E1 (⊥ c)", "relative_intensity": 97, "raman_active": true, "kinetic_energy": "F 84%, Y 16%", "motion": "stretches Y–F"}, {"frequency_cm-1": 266, "symmetry": "E2", "relative_intensity": null, "raman_active": true, "kinetic_energy": "F 80%, Y 20%"}, {"frequency_cm-1": 269, "symmetry": "B1", "relative_intensity": null, "raman_active": false, "kinetic_energy": "F 91%"}, {"frequency_cm-1": 273, "symmetry": "A1 (∥ c)", "relative_intensity": 10, "raman_active": true, "kinetic_energy": "F 90%"}, {"frequency_cm-1": 294, "symmetry": "E1 (⊥ c)", "relative_intensity": 4, "raman_active": true, "kinetic_energy": "F 93%", "motion": "stretches Y–F"}, {"frequency_cm-1": 331, "symmetry": "B2", "relative_intensity": null, "raman_active": false, "kinetic_energy": "F 70%, Y 30%"}, {"frequency_cm-1": 332, "symmetry": "E2", "relative_intensity": null, "raman_active": true, "kinetic_energy": "F 94%", "motion": "stretches Y–F"}, {"frequency_cm-1": 340, "symmetry": "A1 (∥ c)", "relative_intensity": 7, "raman_active": true, "kinetic_energy": "F 86%"}, {"frequency_cm-1": 340, "symmetry": "E1 (⊥ c)", "relative_intensity": 0, "raman_active": true, "kinetic_energy": "F 95%", "motion": "stretches Y–F"}, {"frequency_cm-1": 345, "symmetry": "E2", "relative_intensity": null, "raman_active": true, "kinetic_energy": "F 94%", "motion": "stretches Y–F"}, {"frequency_cm-1": 352, "symmetry": "E1 (⊥ c)", "relative_intensity": 6, "raman_active": true, "kinetic_energy": "F 97%", "motion": "stretches Y–F"}, {"frequency_cm-1": 358, "symmetry": "B1", "relative_intensity": null, "raman_active": false, "kinetic_energy": "F 95%"}, {"frequency_cm-1": 366, "symmetry": "B2", "relative_intensity": null, "raman_active": false, "kinetic_energy": "F 84%, Y 16%", "motion": "stretches Y–F"}, {"frequency_cm-1": 372, "symmetry": "A2", "relative_intensity": null, "raman_active": false, "kinetic_energy": "F 99%"}, {"frequency_cm-1": 374, "symmetry": "A1 (∥ c)", "relative_intensity": 24, "raman_active": true, "kinetic_energy": "F 93%"}, {"frequency_cm-1": 392, "symmetry": "E1 (⊥ c)", "relative_intensity": 21, "raman_active": true, "kinetic_energy": "F 98%", "motion": "stretches Y–F"}, {"frequency_cm-1": 405, "symmetry": "E2", "relative_intensity": null, "raman_active": true, "kinetic_energy": "F 100%", "motion": "stretches Y–F"}, {"frequency_cm-1": 410, "symmetry": "B2", "relative_intensity": null, "raman_active": false, "kinetic_energy": "F 97%"}, {"frequency_cm-1": 415, "symmetry": "E1 (⊥ c)", "relative_intensity": 13, "raman_active": true, "kinetic_energy": "F 99%", "motion": "stretches Y–F"}, {"frequency_cm-1": 417, "symmetry": "E2", "relative_intensity": null, "raman_active": true, "kinetic_energy": "F 99%", "motion": "stretches Y–F"}, {"frequency_cm-1": 440, "symmetry": "A1 (∥ c)", "relative_intensity": 0, "raman_active": true, "kinetic_energy": "F 100%", "motion": "stretches Y–F"}, {"frequency_cm-1": 466, "symmetry": "B2", "relative_intensity": null, "raman_active": false, "kinetic_energy": "F 100%", "motion": "stretches Y–F"}, {"frequency_cm-1": 474, "symmetry": "E2", "relative_intensity": null, "raman_active": true, "kinetic_energy": "F 99%", "motion": "stretches Y–F"}, {"frequency_cm-1": 484, "symmetry": "E1 (⊥ c)", "relative_intensity": 0, "raman_active": true, "kinetic_energy": "F 100%", "motion": "stretches Y–F"}]}}, "ground_state": {"method": "r²SCAN", "program": "dft", "energy_above_hull_meV_per_atom": 29, "magnetic_order": "none"}, "notes_on_the_results": {"notes": ["The second strongest line, at 260 cm⁻¹, is 97% as strong as the strongest, so a small error could make them change places. No line or strength counts as a value, since the structure is unstable.", "The Born charges, as means over directions and each element's atoms, are 3.85 for Y and −1.28 for F. A line's dipole needn't follow from the mean Born charges, since their principal values run from −1.69 to −0.74 for F.", "An imaginary frequency means that in r²SCAN the crystal would distort along that vibration. Moving the atoms along the vibration at 49i cm⁻¹ would lower the space group to P3c1.", "The remaining notes are on the crystal's structure and ground state.", "The crystal lies 29 meV per atom above another structure of this formula, a measured one (COD 4124705) in space group Pnma."]}, "run_times": {"this_property": ["r²SCAN DFPT Γ-point phonons, permittivity and Born charges with their ground state (24 atoms, 4×4×4 k-mesh, further k-points of its own for the field's response): 95 s on 16 vCPUs (Intel Xeon)."]}}